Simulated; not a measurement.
{"formula": "Li7Nb8O24", "space_group": "P1", "property": "surface energy and band edges", "of": {"face": "(0 1 0)", "terminations": ["2 O, with O at 0.28 Å beneath it as cut", "O, with Li2O at 0.19 Å beneath it as cut"]}, "method": {"name": "r²SCAN on a slab", "program": "dft"}, "notes": ["The cut parts a slightly buckled plane of atoms, and a face that ends in the whole plane can have very different values.", "The cut breaks 10.1 Nb–O (1.88 to 2.22 Å) and 9.1 Li–O (2.01 to 2.43 Å) bonds per nm², for the two new faces together.", "The slab's two sides differ, so its energy and stress are their means, and any pair of numbers is in the order of the terminations.", "The slab is bare and stoichiometric. A learned potential (PET-OMat) chose its cut.", "The remaining notes are on the crystal's structure and ground state.", "Where the moments lie on non-metals, the gap in r²SCAN can be far narrower than a hybrid functional's.", "r²SCAN can choose the wrong magnetic order, or give one to a crystal that really has none."], "caution": "Some of these results are doubtful; see the notes after them.", "structure": {"cell": {"a": 7.524, "b": 9.14, "c": 13.611, "alpha": 90.1, "beta": 75.2, "gamma": 70.89}, "sites": [["Li", "1a", 0, 0, 0], ["Li", "1a", -0.0001, 0.5015, 0.4993], ["Li", "1a", 0.1276, 0.1263, 0.6286], ["Li", "1a", 0.1251, 0.6292, 0.1229], ["Li", "1a", 0.2466, 0.2593, 0.2531], ["Li", "1a", 0.2623, 0.7518, 0.7479], ["Li", "1a", 0.3673, 0.8811, 0.377], ["Li", "1a", 0.3796, 0.3793, 0.8738], ["Li", "1a", 0.4938, 0.0098, -0.0038], ["Li", "1a", 0.4925, 0.5184, 0.502], ["Li", "1a", 0.6269, 0.6227, 0.124], ["Li", "1a", 0.6116, 0.1341, 0.6318], ["Li", "1a", 0.8818, 0.3743, 0.876], ["Li", "1a", 0.8867, 0.878, 0.3785], ["Nb", "1a", 0.0046, 0.8464, 0.5741], ["Nb", "1a", 0.0076, 0.3505, 0.0737], ["Nb", "1a", 0.1353, 0.9804, 0.1966], ["Nb", "1a", 0.1344, 0.4837, 0.6989], ["Nb", "1a", 0.259, 0.1044, 0.821], ["Nb", "1a", 0.2602, 0.6051, 0.3203], ["Nb", "1a", 0.3752, 0.7324, 0.9485], ["Nb", "1a", 0.3729, 0.2353, 0.4558], ["Nb", "1a", 0.5065, 0.3577, 0.0699], ["Nb", "1a", 0.5077, 0.8552, 0.5717], ["Nb", "1a", 0.6429, 0.483, 0.696], ["Nb", "1a", 0.6274, 1.0112, 0.2071], ["Nb", "1a", 0.7582, 0.11, 0.8199], ["Nb", "1a", 0.7558, 0.6201, 0.3174], ["Nb", "1a", 0.8678, 0.2491, 0.4304], ["Nb", "1a", 0.8848, 0.7272, 0.9382], ["O", "1a", 0.0105, 0.6486, 0.6039], ["O", "1a", 0.0363, 0.6748, 0.803], ["O", "1a", 0.0537, 0.205, 0.964], ["O", "1a", 0.0765, 0.2206, 0.1721], ["O", "1a", 0.0816, 0.7471, 0.9988], ["O", "1a", 0.1122, 0.2757, 0.4042], ["O", "1a", 0.1294, 0.7828, 0.2337], ["O", "1a", 0.1414, 0.8034, 0.4328], ["O", "1a", 0.1777, 0.3294, 0.5881], ["O", "1a", 0.1963, 0.3448, 0.7964], ["O", "1a", 0.21, 0.8648, 0.6231], ["O", "1a", 0.2409, 0.3986, 0.0294], ["O", "1a", 0.2554, 0.908, 0.8588], ["O", "1a", 0.2667, 0.9303, 0.0576], ["O", "1a", 0.3027, 0.4547, 0.2145], ["O", "1a", 0.3154, 0.4721, 0.4226], ["O", "1a", 0.341, 0.9889, 0.2471], ["O", "1a", 0.3703, 0.5186, 0.6524], ["O", "1a", 0.3719, 0.0359, 0.4841], ["O", "1a", 0.3926, 0.0515, 0.6811], ["O", "1a", 0.4313, 0.5867, 0.839], ["O", "1a", 0.4313, 0.5964, 0.0491], ["O", "1a", 0.4641, 0.1166, 0.8719], ["O", "1a", 0.4914, 0.6517, 0.278], ["O", "1a", 0.5069, 0.1804, 0.3102], ["O", "1a", 0.5089, 0.1541, 0.1071], ["O", "1a", 0.5478, 0.7137, 0.4604], ["O", "1a", 0.5578, 0.7164, 0.6678], ["O", "1a", 0.5904, 0.2369, 0.4998], ["O", "1a", 0.6092, 0.7824, 0.9245], ["O", "1a", 0.622, 0.29, 0.7359], ["O", "1a", 0.6432, 0.3025, 0.931], ["O", "1a", 0.6873, 0.8239, 0.0937], ["O", "1a", 0.694, 0.8507, 0.2954], ["O", "1a", 0.7117, 0.3768, 0.1145], ["O", "1a", 0.7428, 0.8983, 0.5288], ["O", "1a", 0.7448, 0.4207, 0.3631], ["O", "1a", 0.7743, 0.4232, 0.5575], ["O", "1a", 0.8056, 0.9805, 0.7012], ["O", "1a", 0.8178, 0.9716, 0.9174], ["O", "1a", 0.8447, 0.4831, 0.7504], ["O", "1a", 0.8727, 0.0206, 0.1511], ["O", "1a", 0.8875, 0.5331, 0.9783], ["O", "1a", 0.8936, 0.5542, 0.1806], ["O", "1a", 0.9303, 0.0772, 0.3394], ["O", "1a", 0.9586, 0.098, 0.5412], ["O", "1a", 0.961, 0.6185, 0.3721], ["O", "1a", 0.9943, 0.1523, 0.7807]], "relaxed_in": "r²SCAN", "starting_structure": "a calculated one from the Materials Project", "slab": {"atoms": 234, "thickness_A": 25.8, "surface_cell": {"a": 7.52, "b": 13.61, "gamma": 104.8}}}, "values": {"mean_surface_energy_J_per_m2": null, "ionisation_energy_eV": null, "electron_affinity_eV": null}, "ground_state": {"method": "r²SCAN", "program": "dft", "energy_above_hull_meV_per_atom": 41, "magnetic_order": "ferromagnetic", "kind_of_order_is_decided_in_this_method": false}, "notes_on_the_results": {"notes": ["As cut, the slab has an electric field inside, from a polar cut or from charge that passes between its sides, and it wasn't relaxed. Another termination of this face needn't have one. Such a field tilts a slab's levels, and makes its energy depend on its thickness. So its figures are unreliable, and none is given as a value.", "The remaining notes are on the crystal's structure and ground state.", "The magnetic order is undecided, since the lowest states are too close to rank with confidence."], "on_the_method": {"known_error": "None applies, since it gives no value."}}, "run_times": {"this_property": ["The learned potential PET-OMat, first guess at the structure, which DFT may not use (78 atoms): 40 s on 4 vCPUs (AMD EPYC).", "The learned potential PET-OMat, screening and relaxations of candidate slabs, 9 runs: from 9 s (at most 96 atoms) to 25 min (at most 200 atoms, 12 faces) on 16 vCPUs, summing to 59 min.", "r²SCAN single point, 23 runs (spin-polarised): from 41 s (78 atoms, 6 k-points, cell with vacuum) to 15 min (234 atoms, 6 k-points, cell with vacuum) on 16 vCPUs, summing to 2.3 h.", "r²SCAN single point, 16 runs (spin-polarised): from 6.0 min (78 atoms, 256 k-points) to 71 min (234 atoms, 32 k-points, cell with vacuum) on 32 vCPUs, summing to 8.0 h.", "r²SCAN relaxation in a fixed cell, 7 runs (spin-polarised, cell with vacuum): from 2.3 min (78 atoms, 6 k-points, 11 steps) to 45 min (234 atoms, 6 k-points, 34 steps) on 16 vCPUs, summing to 97 min.", "r²SCAN relaxation in a fixed cell (234 atoms, 15 k-points, spin-polarised, cell with vacuum, 26 steps): 81 min on 32 vCPUs (Intel Xeon).", "r²SCAN single point with band energies, 2 runs (spin-polarised): 41 s (78 atoms, 12 k-points, bands at 1 k-point) and 9.4 min (156 atoms, 16 k-points, bands at 17 k-points, cell with vacuum) on 16 vCPUs (AMD EPYC).", "r²SCAN single point with band energies (156 atoms, 48 k-points, bands at 17 k-points, spin-polarised, cell with vacuum): 22 min on 32 vCPUs (Intel Xeon).", "HSE06 single point with band energies (78 atoms, 6 k-points, bands at 1 k-point, spin-polarised): 1.8 min on 32 vCPUs (AMD EPYC).", "HSE06 single point, 2 runs (78 atoms, spin-polarised, cell with vacuum): 6.8 min (9 k-points) and 13 min (6 k-points) on 16 vCPUs.", "HSE06 single point (156 atoms, 6 k-points, spin-polarised, cell with vacuum): 38 min on 32 vCPUs (Intel Xeon).", "Together these used 420 vCPU-hours.", "These runs were for 9 cuts of its faces together."]}}